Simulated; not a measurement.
{"capacitor": "A film of polar (Pca2₁) Hf₀.₅Zr₀.₅O₂ (001), 8 cation planes thick, at the polar bulk's lattice, between Si-ended CoSi₂(001) electrodes, with 1/2 F added for each outermost cation at the top face", "model": "It's a periodic stack at 0 K, which starts as one domain with abrupt, coherent interfaces, though the search may move their outermost anions. One slab of the electrode joins the film's top to the next image's bottom, which shorts the capacitor. The cell's area is 26.4 Å², each plane has 2 of the film's cations, and the electrodes are strained onto it. The alloy is one ordered arrangement, with the same composition in every layer, so its gap can differ from a random alloy's. Unless a change is named, the film starts stoichiometric, with each face ending in half of a plane of O, one for each outermost cation. Polarisation is counted from the cubic fluorite's, with every O kept between its two planes of cations.", "method": "Plane-wave PAW DFT in VASP 6.6.1 at 520 eV, with 6 irreducible k-points, Gaussian smearing of 0.15 eV and no spin. For each face the learned potential PET-MAD proposed structures, from a basin-hopping search of the registry and the outermost atoms' places, at one orientation of the electrode. Where it found several low ones, they were ranked by three DFT steps each, in a film of 6 cation planes whose middle was held as in the bulk. The whole stack's atoms and its third cell vector were then relaxed in r²SCAN+rVV10, with PET-MAD proposing the steps. Every other method is a single point on that structure. A barrier is the distance from the Fermi level to the film's band edge, extrapolated to its outermost cations along the straight line of the electrostatic potential at its middle's atoms, whose slope is the field. In a polar (001) fluorite that line is fitted with a tail from each face, which falls to 31% a plane, so its field is the one that the middle would have without the faces' distortions. r²SCAN+rVV10's edges are those of a crystal that repeats the film's middle, on a Γ-centred mesh and without spin–orbit coupling. Each other method's edges are those, moved by its difference from r²SCAN+rVV10 in the bulk. r²SCAN+rVV10, PBEsol, LDA and RPBE, whose gaps are too small, are each self-consistent in the whole stack, as is TASK, whose gap is wider. The values with HSE06's edges keep r²SCAN+rVV10's potential and Fermi level in the stack. The polarisation is the Berry phase of the crystal that repeats the middle, and the displacement field adds the electrons' response to the film's field, by PBEsol's optical permittivity. A layer's offset is null where it lacks a fifth or more of the bulk's anions. A contact is a pair within 1.2 times the sum of its covalent radii, and isn't a bond where anions lie between two metals.", "known_errors": "These ideal interfaces miss our marks against measured ones, which are rough, oxidised and full of defects. Our 52 barriers with HSE06's edges are a mean of 0.6 eV (28%) off, counting three that we couldn't calculate as wholly wrong, and their changes between electrodes 0.47 eV (94%), with 71% of signs right. In GaN the Fermi level always came out too near the valence band, by up to 1.2 eV. In our own tests, HSE06 in the whole stack differed from its edges alone by a mean of 0.15 eV, and by up to 0.7 (25%). An electrode twice as thick moved two stacks' barriers by up to 0.07 eV (3%), and Quantum ESPRESSO matched VASP's PBEsol barriers to a mean of 0.01 eV (under 1%). The barriers' changes on switching also miss our mark. Eight are a mean of 0.7 eV (130%) from measured ones, which is worse than guessing no change. SrRuO₃'s screening length on BaTiO₃ is 2.1 and 3.4 times two measured ones. An electrode twice as thick moved two stacks' changes by 0.05 eV (14 and 10%). The four built-in voltages that we checked against measurements were a mean of 1.3 V (about 190%) off, and two had the wrong sign. These energies have no measured values to be checked against. Faces of nearly the same energy can have very different barriers, and the search can miss a lower one. Between HfO₂, Hf₀.₅Zr₀.₅O₂ and ZrO₂ on one electrode, beyond the usual shift between those films, 30% of the barriers differed by over 0.25 eV (14% of their mean), and the worst by 2.5 eV, which can reverse the change on switching. So such a difference may come from the face that was found, and not from the film or electrode.", "numerical_checks": {"polarised_upwards": "The relaxation took 5 DFT points, and left a largest force of 0.020 eV/Å. With the faces' tails fitted, r²SCAN+rVV10's voltage across the film, as the top's barrier less the bottom's, is -0.01 V, where a plain line gives -0.13. A single point with spin ended with no moment over 0.05 µB. A finer k-mesh moves PBEsol's barriers by up to 0.011 eV (0.3% of its gap), and the voltage across the film from 0.012 to 0.022 V.", "polarised_downwards": "The relaxation took 5 DFT points, and left a largest force of 0.029 eV/Å. With the faces' tails fitted, r²SCAN+rVV10's voltage across the film, as the top's barrier less the bottom's, is -0.01 V, where a plain line gives 0.09. A single point with spin ended with no moment over 0.05 µB. A finer k-mesh moves PBEsol's barriers by up to 0.005 eV (0.1% of its gap), and the voltage across the film from -0.047 to -0.055 V (by 16%)."}, "doubts": ["The electrode is strained by up to 5.1%."], "the_film's_bulk": {"lattice": "stress-free", "atoms_in_its_cell": 12, "that_cell's_r²SCAN+rVV10_edges_A": [5.245, 5.035, 5.057], "angles_deg": [90.0, 90.0, 90.0], "gaps_eV": {"r²SCAN+rVV10": 4.59, "PBEsol": 4.03, "LDA": 3.97, "RPBE": 4.14, "TASK": 5.33, "HSE06": 5.75}, "the_polar_phase's_r²SCAN+rVV10_polarisation_across_the_film_uC_per_cm2": 54.7, "its_PBEsol_optical_permittivity": 5.22}, "the_electrodes": {"crystal": "fluorite-type CoSi₂", "face": "Si-ended CoSi₂(001)", "r²SCAN+rVV10_bulk_a_b_c_A": [5.307, 5.307, 5.307], "principal_strains_to_fit_the_film_percent": [-1.2, -5.1], "atomic_planes": 7, "atoms_in_its_first_plane": {"Si": 4}}, "on_switching": {"about": "Each polarity has its own lowest interfaces, so these include any change in their bonding or registry, which a real electrode may not follow. The effective screening length is ε₀ times the barrier's change over the displacement field's, and is negative where that bonding outweighs the imperfect screening.", "the_bottom_electrode": {"electron_barrier_with_the_polarisation_pointing_away_less_towards_it_eV": {"r²SCAN+rVV10": -0.03, "PBEsol": -0.06, "LDA": -0.06, "RPBE": -0.05, "TASK": -0.06, "the_methods_agree_in_sign": "too close to tell", "PBEsol_on_a_finer_k-mesh": -0.07}, "r²SCAN+rVV10_effective_screening_length_A": -0.002}, "the_top_electrode": {"electron_barrier_with_the_polarisation_pointing_away_less_towards_it_eV": {"r²SCAN+rVV10": 0.03, "PBEsol": 0.0, "LDA": -0.03, "RPBE": 0.01, "TASK": 0.07, "the_methods_agree_in_sign": "too close to tell", "PBEsol_on_a_finer_k-mesh": -0.01}, "r²SCAN+rVV10_effective_screening_length_A": 0.003}, "built-in_voltage_as_the_top's_electron_barrier_less_the_bottom's_interpolated_to_no_displacement_field_V": {"r²SCAN+rVV10": -0.01, "PBEsol": -0.02, "LDA": -0.01, "RPBE": -0.01, "TASK": 0.0, "the_methods_agree_in_sign": "too close to tell"}, "mean_of_the_two_electron_barriers_upwards_less_downwards_eV": {"r²SCAN+rVV10": -0.03, "PBEsol": -0.03, "LDA": -0.02, "RPBE": -0.03, "TASK": -0.06, "the_methods_agree_in_sign": "too close to tell"}, "energy_polarised_upwards_less_downwards_J_per_m2": {"r²SCAN+rVV10": 0.47, "PBEsol": 0.48, "LDA": 0.47, "RPBE": 0.46, "the_methods_agree_in_sign": "yes", "PBEsol_on_a_finer_k-mesh": 0.48}, "r²SCAN+rVV10_voltage_on_the_top_electrode_that_would_make_both_equally_stable_to_first_order_V": -0.43}, "what_the_change_does": {"about": "These are against the same capacitor with no change. The changed face was searched afresh, so they include any change in its reconstruction or registry, which can outweigh a small change's own effect. The F comes from F₂ at 0 K, with no zero-point energy or correction of the molecule's binding.", "without_the_change": "It stays polar, with 101% of the bulk's polarisation across its middle.", "polarised_upwards": {"outcome": "It stays polar, with 100% of the bulk's polarisation across its middle.", "shift_of_the_top's_electron_barrier_eV": {"r²SCAN+rVV10": 0.01, "PBEsol": 0.0, "LDA": 0.02, "RPBE": 0.01, "TASK": 0.0, "the_methods_agree_in_sign": "too close to tell"}, "energy_of_the_change_eV_for_each_atom_added": {"r²SCAN+rVV10": -3.7, "PBEsol": -3.24, "LDA": -3.65, "RPBE": -2.84, "the_methods_agree_in_sign": "yes", "PBEsol_on_a_finer_k-mesh": -3.23}}, "polarised_downwards": {"outcome": "It stays polar, with 100% of the bulk's polarisation across its middle.", "shift_of_the_top's_electron_barrier_eV": {"r²SCAN+rVV10": 0.0, "PBEsol": -0.02, "LDA": -0.01, "RPBE": -0.01, "TASK": 0.06, "the_methods_agree_in_sign": "too close to tell"}, "energy_of_the_change_eV_for_each_atom_added": {"r²SCAN+rVV10": -4.48, "PBEsol": -4.04, "LDA": -4.43, "RPBE": -3.61, "the_methods_agree_in_sign": "yes", "PBEsol_on_a_finer_k-mesh": -4.01}}}, "polarised_upwards": {"outcome": "It stays polar, with 100% of the bulk's polarisation across its middle.", "between_the_outermost_cation_planes_A": 17.67, "barriers_at_the_bottom_and_top_eV": {"HSE06's edges on r²SCAN+rVV10's line-up": {"for_electrons": [1.96, 1.94], "for_holes": [3.79, 3.8]}, "r²SCAN+rVV10": {"for_electrons": [1.54, 1.52], "for_holes": [3.05, 3.07]}, "PBEsol": {"for_electrons": [1.27, 1.28], "for_holes": [2.75, 2.74]}, "LDA": {"for_electrons": [1.2, 1.23], "for_holes": [2.77, 2.73]}, "RPBE": {"for_electrons": [1.35, 1.36], "for_holes": [2.78, 2.77]}, "TASK": {"for_electrons": [1.88, 1.88], "for_holes": [3.44, 3.44]}, "PBEsol_on_a_finer_k-mesh": {"for_electrons": [1.26, 1.28], "for_holes": [2.76, 2.74]}}, "upward_field_in_the_film_MV_per_cm": {"r²SCAN+rVV10": -0.1, "PBEsol": 0.1, "LDA": 0.2, "RPBE": 0.0, "TASK": 0.0}, "r²SCAN+rVV10_in_the_middle": {"upward_polarisation_of_its_structure_at_no_field_uC_per_cm2": 54.7, "upward_displacement_field_uC_per_cm2": 54.7, "strain_across_the_film_percent": -0.1}, "r²SCAN+rVV10_cation_planes_from_the_bottom": {"height_A": [0.0, 2.52, 5.05, 7.58, 10.11, 12.64, 15.15, 17.67], "cations'_offset_above_their_layer's_anions_A": [null, 0.29, 0.29, 0.29, 0.29, 0.3, 0.3, null], "that_offset_in_the_bulk_A": [0.29, 0.29, 0.29, 0.29, 0.29, 0.29, 0.29, 0.29], "states_at_the_Fermi_level_per_eV_and_cation": [0.052, 0.0053, 0.00022, 1.5e-05, 2.1e-05, 0.00041, 0.005, 0.1], "cations'_mean_Bader_charge_e": [2.58, 2.67, 2.67, 2.67, 2.67, 2.67, 2.67, 2.49]}, "r²SCAN+rVV10_interfaces": {"bottom": {"outermost_cations_to_the_electrode's_first_plane_A": 2.85, "that_plane's_buckling_A": 0.1, "outermost_non-metals'_heights_beyond_those_cations_A": {"O": [1.22, 1.22]}, "contacts_from_the_film_to_the_electrode": [{"pair": "O–Si", "per_nm2": 7.6, "shortest_and_mean_A": [1.68, 1.68]}, {"pair": "Zr–Si", "per_nm2": 11.4, "shortest_and_mean_A": [3.15, 3.31]}, {"pair": "Hf–Si", "per_nm2": 11.4, "shortest_and_mean_A": [3.2, 3.32]}], "Bader_charge_of_the_electrode's_nearer_half_e_per_nm2": 4.01, "outermost_non-metals'_mean_Bader_charges_e": {"O": -1.5}, "search": "Of 192 structures relaxed on PET-MAD, no other was distinct and low enough to try in DFT."}, "top": {"outermost_cations_to_the_electrode's_first_plane_A": 2.63, "that_plane's_buckling_A": 0.29, "outermost_non-metals'_heights_beyond_those_cations_A": {"F": [-0.08], "O": [0.82, 1.13]}, "contacts_from_the_film_to_the_electrode": [{"pair": "O–Si", "per_nm2": 7.6, "shortest_and_mean_A": [1.68, 1.72]}, {"pair": "Hf–Si", "per_nm2": 11.4, "shortest_and_mean_A": [2.95, 3.11]}, {"pair": "Zr–Si", "per_nm2": 15.1, "shortest_and_mean_A": [2.98, 3.2]}], "Bader_charge_of_the_electrode's_nearer_half_e_per_nm2": 3.07, "outermost_non-metals'_mean_Bader_charges_e": {"F": -0.81, "O": -1.48}, "search": "PET-MAD relaxed 192 structures, and DFT tried 4. In J/m² over the chosen one they had 0.00, 0.22, 0.29, 0.44 in r²SCAN+rVV10, roughly, and 0.00, 0.18, 0.22, 0.23 on PET-MAD."}}, "r²SCAN+rVV10_structure": {"formula": "O32Zr8Hf8F1Si16Co6", "cell_A": [[0.002, 5.035, 0.0], [-5.245, 0.0, 0.0], [0.238, 2.272, 31.327]], "atoms_x_y_z_A": "Si -3.80 3.86 -5.60; Si -1.17 3.86 -5.60; Si -1.17 1.34 -5.55; Si -3.79 1.35 -5.55; Co -5.12 2.64 -4.14; Co -2.49 0.05 -4.14; Si -1.29 3.74 -2.89; Si -3.90 3.96 -2.89; Si -3.63 1.47 -2.80; Si -1.01 1.21 -2.80; O -4.02 3.99 -1.22; O -1.39 3.73 -1.22; Zr -2.78 2.67 -0.01; Hf -0.15 4.97 0.01; O -1.89 0.96 0.67; O -4.52 1.64 0.69; O -3.86 4.03 1.26; O -1.21 3.62 1.26; Zr -2.44 5.01 2.52; Hf -5.06 2.65 2.52; O -3.30 1.69 3.20; O -0.67 0.96 3.22; O -4.02 4.03 3.78; O -1.37 3.63 3.78; Hf -0.16 4.99 5.05; Zr -2.78 2.65 5.06; O -1.92 0.93 5.73; O -4.55 1.66 5.75; O -3.85 4.03 6.31; O -1.20 3.62 6.31; Zr -2.44 5.00 7.58; Hf -5.06 2.66 7.58; O -3.30 1.69 8.25; O -0.67 0.96 8.28; O -1.37 3.63 8.84; O -4.01 4.03 8.85; Zr -2.77 2.65 10.11; Hf -0.16 4.99 10.11; O -1.93 0.91 10.76; O -4.55 1.66 10.80; O -1.20 3.61 11.37; O -3.85 4.02 11.38; Zr -2.44 4.99 12.64; Hf -5.05 2.66 12.64; O -0.64 0.92 13.25; O -3.28 1.69 13.31; O -1.35 3.60 13.90; O -3.98 4.03 13.93; Hf -0.17 5.02 15.10; Zr -2.79 2.65 15.19; O -1.93 0.89 15.72; O -4.65 1.77 15.74; O -1.24 3.66 16.41; O -3.93 4.20 16.52; F -3.05 2.02 17.58; Hf -5.03 2.75 17.63; Zr -2.40 5.01 17.71; O -0.72 1.14 18.49; O -1.17 3.75 18.79; Si -3.71 3.49 20.15; Si -0.76 1.20 20.24; Si -3.41 0.96 20.32; Si -0.94 3.63 20.45; Co -2.24 2.37 21.56; Co -4.88 4.88 21.58; Si -3.55 1.10 23.00; Si -3.56 3.61 23.00; Si -0.94 3.62 23.04; Si -0.93 1.10 23.04; Co -2.26 4.86 24.38; Co -4.86 2.37 24.38"}}, "polarised_downwards": {"outcome": "It stays polar, with 100% of the bulk's polarisation across its middle.", "between_the_outermost_cation_planes_A": 17.71, "barriers_at_the_bottom_and_top_eV": {"HSE06's edges on r²SCAN+rVV10's line-up": {"for_electrons": [1.99, 1.98], "for_holes": [3.75, 3.77]}, "r²SCAN+rVV10": {"for_electrons": [1.56, 1.55], "for_holes": [3.02, 3.03]}, "PBEsol": {"for_electrons": [1.33, 1.28], "for_holes": [2.69, 2.73]}, "LDA": {"for_electrons": [1.26, 1.2], "for_holes": [2.7, 2.76]}, "RPBE": {"for_electrons": [1.4, 1.37], "for_holes": [2.73, 2.76]}, "TASK": {"for_electrons": [1.94, 1.94], "for_holes": [3.37, 3.37]}, "PBEsol_on_a_finer_k-mesh": {"for_electrons": [1.33, 1.28], "for_holes": [2.68, 2.74]}}, "upward_field_in_the_film_MV_per_cm": {"r²SCAN+rVV10": -0.1, "PBEsol": -0.3, "LDA": -0.3, "RPBE": -0.2, "TASK": 0.0}, "r²SCAN+rVV10_in_the_middle": {"upward_polarisation_of_its_structure_at_no_field_uC_per_cm2": -54.8, "upward_displacement_field_uC_per_cm2": -54.8, "strain_across_the_film_percent": 0.0}, "r²SCAN+rVV10_cation_planes_from_the_bottom": {"height_A": [0.0, 2.56, 5.07, 7.6, 10.13, 12.66, 15.19, 17.71], "cations'_offset_above_their_layer's_anions_A": [null, -0.28, -0.3, -0.29, -0.29, -0.29, -0.28, null], "that_offset_in_the_bulk_A": [-0.29, -0.29, -0.29, -0.29, -0.29, -0.29, -0.29, -0.29], "states_at_the_Fermi_level_per_eV_and_cation": [0.17, 0.0053, 0.00042, 3e-05, 5.7e-06, 4.7e-05, 0.00063, 0.016], "cations'_mean_Bader_charge_e": [2.31, 2.66, 2.67, 2.67, 2.67, 2.67, 2.67, 2.62]}, "r²SCAN+rVV10_interfaces": {"bottom": {"outermost_cations_to_the_electrode's_first_plane_A": 2.31, "that_plane's_buckling_A": 0.07, "outermost_non-metals'_heights_beyond_those_cations_A": {"O": [0.61, 0.62]}, "contacts_from_the_film_to_the_electrode": [{"pair": "O–Si", "per_nm2": 7.6, "shortest_and_mean_A": [1.73, 1.73]}, {"pair": "Hf–Si", "per_nm2": 15.1, "shortest_and_mean_A": [2.82, 2.96]}, {"pair": "Zr–Si", "per_nm2": 15.1, "shortest_and_mean_A": [2.83, 2.93]}], "Bader_charge_of_the_electrode's_nearer_half_e_per_nm2": 1.68, "outermost_non-metals'_mean_Bader_charges_e": {"O": -1.49}, "search": "PET-MAD relaxed 192 structures, and DFT tried 3. In J/m² over the chosen one they had 0.00, 0.24, 0.01 in r²SCAN+rVV10, roughly, and 0.00, 0.15, 0.22 on PET-MAD."}, "top": {"outermost_cations_to_the_electrode's_first_plane_A": 3.01, "that_plane's_buckling_A": 0.21, "outermost_non-metals'_heights_beyond_those_cations_A": {"F": [1.42], "O": [1.25, 1.31]}, "contacts_from_the_film_to_the_electrode": [{"pair": "O–Si", "per_nm2": 7.6, "shortest_and_mean_A": [1.68, 1.69]}, {"pair": "F–Si", "per_nm2": 3.8, "shortest_and_mean_A": [1.74, 1.74]}, {"pair": "Zr–Si", "per_nm2": 3.8, "shortest_and_mean_A": [3.11, 3.11]}, {"pair": "Hf–Si", "per_nm2": 3.8, "shortest_and_mean_A": [3.36, 3.36]}], "Bader_charge_of_the_electrode's_nearer_half_e_per_nm2": 6.94, "outermost_non-metals'_mean_Bader_charges_e": {"F": -0.89, "O": -1.48}, "search": "PET-MAD relaxed 192 structures, and DFT tried 3. In J/m² over the chosen one they had 0.00, 0.09, 0.33 in r²SCAN+rVV10, roughly, and 0.00, 0.08, 0.29 on PET-MAD."}}, "r²SCAN+rVV10_structure": {"formula": "O32Zr8Hf8F1Si16Co6", "cell_A": [[0.002, 5.035, 0.0], [-5.245, 0.0, 0.0], [0.005, 2.231, 31.166]], "atoms_x_y_z_A": "Co -2.90 0.04 -6.41; Co -0.29 2.52 -6.40; Si -4.22 3.80 -5.06; Si -1.59 3.79 -5.05; Si -4.21 1.28 -5.01; Si -1.60 1.28 -5.01; Co -0.28 5.03 -3.60; Co -2.91 2.56 -3.59; Si -1.63 3.82 -2.35; Si -4.22 3.82 -2.34; Si -1.57 1.29 -2.28; Si -4.23 1.30 -2.27; O -1.63 3.72 -0.62; O -4.27 3.84 -0.61; Zr -2.88 0.22 -0.02; Hf -0.26 2.33 0.02; O -4.03 1.49 1.23; O -1.39 1.06 1.24; O -0.70 3.42 1.90; O -3.33 4.20 1.94; Zr -2.48 2.48 2.56; Hf -5.10 0.09 2.56; O -1.26 1.06 3.80; O -3.91 1.48 3.80; O -4.61 4.16 4.41; O -1.98 3.40 4.43; Zr -2.82 0.11 5.07; Hf -0.20 2.43 5.08; O -4.05 1.48 6.33; O -1.41 1.07 6.34; O -0.70 3.43 6.91; O -3.33 4.18 6.93; Zr -2.48 2.45 7.60; Hf -5.10 0.11 7.60; O -1.24 1.07 8.87; O -3.89 1.47 8.87; O -4.58 4.14 9.43; O -1.96 3.41 9.46; Zr -2.81 0.10 10.13; Hf -0.19 2.44 10.13; O -1.41 1.08 11.40; O -4.05 1.48 11.40; O -0.71 3.45 11.95; O -3.34 4.18 11.99; Zr -2.48 2.45 12.65; Hf -5.10 0.12 12.66; O -1.23 1.08 13.94; O -3.88 1.48 13.94; O -1.93 3.43 14.47; O -4.59 4.15 14.49; Zr -2.81 0.08 15.18; Hf -0.20 2.46 15.20; O -1.41 1.08 16.47; O -4.04 1.48 16.48; O -3.36 4.10 16.96; O -0.78 3.44 17.02; Hf -5.10 0.12 17.63; Zr -2.49 2.40 17.79; O -1.25 0.90 18.97; O -3.87 1.21 19.02; F -4.44 3.69 19.13; Si -1.26 0.67 20.64; Si -1.81 3.31 20.68; Si -3.97 1.23 20.70; Si -4.59 3.84 20.85; Co -2.91 4.82 21.93; Co -0.26 2.21 21.94; Si -1.60 3.50 23.35; Si -1.58 0.99 23.41; Si -4.21 3.52 23.42; Si -4.20 1.00 23.42"}}, "notes_on_the_results": {"doubts": ["With the film polarised downwards, the top electrode's plane 1, counted from the film, rearranged, with atoms 0.4 Å (rms) from its crystal's sites."]}, "run_times": ["r²SCAN+rVV10 relaxation of the film's bulk crystal in VASP (12 atoms): 974 s on 32 vCPUs (AMD EPYC).", "r²SCAN+rVV10, PBEsol, LDA, RPBE, TASK band edges of the film's bulk crystal in VASP (12 atoms): 110 s on 32 vCPUs (AMD EPYC).", "HSE06 band edges of the film's bulk crystal in VASP (12 atoms): 2,856 s on 32 vCPUs (AMD EPYC).", "r²SCAN+rVV10 Berry phases and PBEsol optical permittivity of the film's bulk crystal in VASP (12 atoms): 1,084 s on 32 vCPUs (AMD EPYC).", "r²SCAN+rVV10 relaxation of an electrode's bulk crystal in VASP (12 atoms): 708 s on 16 vCPUs (AMD EPYC).", "r²SCAN+rVV10 relaxation and single points of a molecule in VASP (2 atoms): 257 s on 16 vCPUs (AMD EPYC).", "search for an interface's structure with the learned potential PET-MAD, 4 runs (46 to 47 atoms): 246 to 328 s each on 32 vCPUs (AMD EPYC).", "first relaxation of a capacitor with the learned potential PET-MAD, 13 runs (58 to 71 atoms): 13 to 22 s each on 8 vCPUs (AMD EPYC, Intel Xeon).", "r²SCAN+rVV10 relaxation of a capacitor in VASP, with steps from PET-MAD, 13 runs (58 to 71 atoms): 584 to 1,668 s each on 32 vCPUs (AMD EPYC, Intel Xeon).", "r²SCAN+rVV10 single point of a capacitor in VASP, with Bader charges by critic2, 3 runs (70 to 71 atoms): 468 to 571 s each on 32 vCPUs (AMD EPYC, Intel Xeon).", "PBEsol, LDA, RPBE single points of a capacitor in VASP, 3 runs (70 to 71 atoms): 312 to 490 s each on 32 vCPUs (AMD EPYC).", "PBEsol single point of a capacitor in VASP, 3 runs (70 to 71 atoms): 251 to 365 s each on 32 vCPUs (AMD EPYC, Intel Xeon).", "r²SCAN+rVV10 single point of a capacitor with spin in VASP, 3 runs (70 to 71 atoms): 866 to 1,220 s each on 32 vCPUs (AMD EPYC, Intel Xeon).", "TASK single point of a capacitor in VASP, 3 runs (70 to 71 atoms): 278 to 354 s each on 32 vCPUs (AMD EPYC, Intel Xeon).", "r²SCAN+rVV10 band edges and Berry phase of a crystal that repeats the film's middle in VASP, 3 runs (12 atoms): 74 to 92 s each on 32 vCPUs (AMD EPYC, Intel Xeon)."]}